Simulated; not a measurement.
{"formula": "Zr", "space_group": "P6_3/mmc", "property": "dilute substitutional solute", "of": {"solute": "Pt"}, "method": {"name": "r²SCAN supercell, relaxed in a fixed cell and corrected for its strain", "program": "dft", "known_error": "In pure non-magnetic metals, plain r²SCAN missed 22 measured heats of solution by 0.13 eV on average and up to 0.5, 32 changes of volume by 0.6 Å³ and up to 3.8, with transition metals' the worst, and 18 bindings with a vacancy by 0.07 eV and up to 0.2, and all three heats at saturation were 0.3 to 0.7 eV too high."}, "notes": ["One atom of Pt took the place of one of Zr in a supercell of 48 atoms that repeats every 10.3 Å, and the atoms were relaxed in the fixed cell.", "No site between the atoms was calculated. Each relaxation kept its starting symmetry, so a lower form with less would have been missed. Zero-point motion and the entropy of vibrations are left out."], "structure": {"cell": {"a": 3.246, "c": 5.153}, "sites": [["Zr", "2c", "1/3", "2/3", 0.25]], "relaxed_in": "r²SCAN", "starting_structure": "a measured one from the Crystallography Open Database"}, "values": {"replaces": "Zr", "heat_of_solution_from_its_element_eV": -1.28, "heat_of_solution_at_saturation_eV": 1.24, "change_of_volume_Å3_per_solute_atom": -14.0, "strongest_binding_with_a_neighbouring_vacancy_eV": 0.26}, "ground_state": {"method": "r²SCAN", "program": "dft", "energy_above_hull_meV_per_atom": 12, "magnetic_order": "none"}, "notes_on_the_results": {"notes": ["Its heat of solution is −1.28 eV, counted from fcc Pt (space group Fm-3m), so dissolving it gives off heat. At saturation the heat is 1.24 eV, with a chemical potential, counted from the element at 0 K, of −2.52 eV for Pt, in equilibrium with solid Zr₃Pt from our own calculations. That heat depends on how stable solid Zr₃Pt really is, for which only a predicted structure was used. The higher that is, the less dissolves.", "Relaxing moves the nearest atoms: 12 Zr by 0.07 Å inwards on average. By the cell's stress and the host's bulk modulus, each atom of Pt would shrink the crystal by 14.0 Å³, or 60% of a mean atom's volume. For the fixed cell's strain, 0.03 eV has been taken off its energy there. The Pt has next to no moment.", "Its binding energy with a vacancy of Zr at 3.19 Å is 0.26 eV, so they attract. There the Pt moves 0.03 Å towards the empty site. With other neighbours it is 0.10 eV for Zr at 3.25 Å. Each is counted from the solute and the vacancy in cells of their own, with every cell corrected for its strain.", "The remaining notes are on the crystal's structure and ground state.", "r²SCAN puts another form of this element lower, and its energy above the hull is measured from that."]}, "run_times": {"this_property": ["Choice of a supercell: 3 s on 16 vCPUs (AMD EPYC).", "r²SCAN single point, 3 runs (2 atoms, 3,600 k-points): 5 to 8 s each on 4 vCPUs (AMD EPYC), summing to 20 s.", "r²SCAN single point, 10 runs: from 68 s (48 atoms, 3×3×3 k-mesh, spin-polarised) to 3.3 min (47 atoms, 150 k-points) on 16 vCPUs (AMD EPYC), summing to 23 min.", "r²SCAN relaxation in a fixed cell, 8 runs (3×3×3 k-mesh): from 42 s (48 atoms, 4 steps) to 1.7 min (47 atoms, 7 steps) on 16 vCPUs (AMD EPYC), summing to 8.7 min.", "Together these used 8.5 vCPU-hours.", "Its runs, timed or not, include those on the perfect crystal, but not any shared ones behind its elements' energies and its competing phases."]}}